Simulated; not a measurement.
{"film": "amorphous Si₃N₄", "guest": "Co", "method": "Plane-wave PAW DFT in our DFT code, at Γ, in fixed periodic cells with one added atom of the guest. Many starts were proposed by a learned potential, and r²SCAN found every structure here, with a cutoff of 330 eV, coarse grids and a held total spin. Energies are single points at those structures, with a free spin and the program's search for lower electronic states, in r²SCAN, r²SCAN+rVV10 and PBEsol at 570 eV, and in HSE06 and DD-PBE0 at 510 eV. (The cutoffs are smooth, and the program's warnings quote their upper ends, 10% higher.) Another method may prefer another site, spin or path than r²SCAN's. DD-PBE0 is PBE0 with 1/ε∞ of exact exchange, here 0.24. A full shell with a wide gap was tested for a magnetic state only in r²SCAN. There is no spin–orbit coupling, and no thermal or zero-point term. A cell's highest filled and lowest empty Kohn–Sham levels are given where they lie at the guest, shifted for its images, which can put them outside the gap.", "cells": "The film is modelled by 6 periodic cells, with no surface, which were chosen from 32 for a low energy, a wide gap and few dangling bonds. First learned NEP potentials quenched them from the melt at a median rate of about 20 K/ps and a chosen density, with springs against gas molecules, and the learned PET-MAD-S 1.6 annealed those. r²SCAN, in an earlier build of our DFT code, then aged each by keeping whichever of over 100 local disturbances lowered it, and r²SCAN+rVV10 relaxed it to zero stress. This record uses 4 of them.", "check_against_measurements": "We found no measured energy of solution or charge level to check these against. Ten ions' bonds in silica, two silicate glasses and As₂Se₃ were a mean of 3.7% from those in X-ray absorption, and mostly too long, which missed our mark of 3%. The measured ions have compensating charges nearby, which these lack, and six are in a glass of another composition.", "known_errors": "Cells scatter by a median 0.14 eV, and in 10 trials another seed's first search moved the stablest energy by a mean of 0.15 eV (each about 6% of a typical one), and at worst by 0.65 eV. In cells four times as large, 9 energies at charge +1 moved by a mean of 0.02 eV (about 1%), 16 at +2 by 0.10 eV (2%), and 10 at higher charges by 0.25 eV (5%), and at worst by 0.53 eV. About a tenth of charged sites have a potential that is centred away from the guest, and can be further off. VASP's r²SCAN, at the same structures, differed from 21 energies of solution by a mean of 0.04 eV (1.5%). A search twice as hard found a site over 0.1 eV lower for 16 of 81 charges, and ended that much higher for 3. Real films have rarer and deeper sites, and other defects, than a few small cells do, and their density may differ.", "film_alone": {"atoms_in_a_cell": {"N": 64, "Si": 48}, "density_g_per_cm3": 3.08, "r²SCAN_permittivity_at_Γ_as_a_median_of_three_cells": {"static": 8.44, "optical": 4.11}, "gap_at_Γ_eV": {"r²SCAN": 3.44, "r²SCAN+rVV10": 3.4, "PBEsol": 2.91, "HSE06": 4.31, "DD-PBE0": 4.98}, "flaws_summed_over_these_cells": {"N with 4 bonds": 14, "N with 2 bonds": 8, "Si with 5 bonds": 6}}, "definitions": "An energy of solution is that of moving one atom from its own crystal (ferromagnetic hcp Co, relaxed in each semilocal method on a dense mesh), or from the vacuum, to the lowest site found in a cell. Any electrons go to or from the middle of that method's gap. A real contact sets another Fermi level, and each eV higher adds the charge × 1 eV, so a negative energy needn't mean that the metal dissolves. A charge is the whole cell's, and needn't be the guest's oxidation state. Its images are corrected by Kumagai and Oba's scheme. Charges from −1 to +3 were tried. A learned potential relaxed over 100 starts in a cell, in its voids and its bonds, and at each charge r²SCAN relaxed the lowest few and some others. In cell 2 r²SCAN also started from low sites found there for Fe. The guest replaces no atom, so a slow reaction with the film could end lower. A charge has values only if r²SCAN leaves no loose electron, hole or spin in the film in at least half of the cells, though the film's own bonds may take up or give a pair of electrons. A level under 0 or over the gap lies in a band. Two of the film's atoms count as bonded up to 0.33 Å over their covalent radii's sum, unless both are Si, Ge, B or P and they share two or more N, O or C neighbours. A bond is listed as broken or made only if their distance also changes by over 0.5 Å, and a metal's contacts with metals, Si or Ge aren't listed.", "stablest_charge_at_mid-gap": {"r²SCAN": "0", "r²SCAN+rVV10": "0", "PBEsol": "0", "HSE06": "+1", "DD-PBE0": "+1"}, "its_mean_energy_of_solution_eV": {"from_its_crystal": {"r²SCAN": 1.3, "r²SCAN+rVV10": 1.22, "PBEsol": 1.69}, "from_the_free_atom": {"r²SCAN": -3.33, "r²SCAN+rVV10": -3.67, "PBEsol": -4.13, "HSE06": -2.72, "DD-PBE0": -2.76}}, "references'_moments_μB": {"the_free_atom": 3.0, "an_atom_of_its_crystal": {"r²SCAN": 1.8, "r²SCAN+rVV10": 1.7, "PBEsol": 1.6}}, "mean_charge_levels_over_the_valence_edge_eV": {"r²SCAN": {"+3/+2": -0.71, "+2/+1": 0.89, "+1/0": 1.64, "0/−1": 2.05}, "r²SCAN+rVV10": {"+3/+2": -0.71, "+2/+1": 0.89, "+1/0": 1.63, "0/−1": 2.04}, "PBEsol": {"+3/+2": -0.48, "+2/+1": 0.62, "+1/0": 1.27, "0/−1": 1.86}, "HSE06": {"+3/+2": -0.55, "+2/+1": 1.79, "+1/0": 2.4, "0/−1": 2.72}, "DD-PBE0": {"+3/+2": -0.2, "+2/+1": 2.1, "+1/0": 2.73, "0/−1": 3.05}}, "methods_agree_on": {"the_stablest_charge": false, "the_sign_from_its_crystal": true, "the_sign_from_the_free_atom": true}, "by_charge": {"−1": {"mean_from_its_crystal_eV": {"r²SCAN": 1.63, "r²SCAN+rVV10": 1.57, "PBEsol": 2.1}, "mean_from_the_free_atom_eV": {"r²SCAN": -2.99, "r²SCAN+rVV10": -3.33, "PBEsol": -3.72, "HSE06": -1.91, "DD-PBE0": -1.96}, "r²SCAN_lowest_sites": {"cell 1": {"from_its_crystal_eV": 1.62, "charge_correction_in_that_eV": 0.13, "film's_bonds_changed": {"broken": {"Si–N": 1}}, "neighbours_Å": "N 2.22, Si 2.24, N 2.38, N 2.46, N 2.50", "guest's_Bader_charge_e": 0.42, "cell's_moment_μB": 2.0, "guest's_Hirshfeld_moment_μB": 1.84, "highest_filled_level": {"over_the_film's_valence_edge_eV": 1.99, "share_on_the_guest": 0.88}, "atoms_within_3.6_Å_of_the_guest_xyz": "N 0.34 1.96 0.98; Si -2.10 0.69 -0.34; N 0.60 -0.49 2.25; N 1.34 1.39 -1.52; N 1.95 -1.56 0.01; Si 1.07 -1.99 1.51; Si 1.37 1.06 2.09; N -0.42 -2.72 1.07; Si 1.05 2.74 -0.41; N -1.78 1.87 -1.60; Si -1.27 2.21 1.81; N 2.92 0.58 1.56; N -2.66 2.04 0.84; Si 0.95 0.96 -3.18; Si -0.66 -0.36 3.41; Si -0.74 -3.40 -0.49; N -1.90 -2.54 -1.53; Si 3.44 -0.72 0.46; N -1.59 1.04 3.04"}, "cell 2": {"from_its_crystal_eV": 1.11, "charge_correction_in_that_eV": 0.18, "film's_bonds_changed": {"broken": {"Si–N": 2}}, "neighbours_Å": "N 1.89, Si 2.08, N 2.10, N 2.13, Si 2.17", "guest's_Bader_charge_e": -0.31, "cell's_moment_μB": 0, "highest_filled_level": {"over_the_film's_valence_edge_eV": 1.53, "share_on_the_guest": 0.68}, "lowest_empty_level": {"over_the_film's_valence_edge_eV": 3.9, "share_on_the_guest": 0.41}, "atoms_within_3.6_Å_of_the_guest_xyz": "N -1.26 1.33 0.46; Si -1.38 -1.54 -0.26; N 1.63 1.20 -0.55; N 0.35 -2.05 -0.45; Si -0.89 0.13 -1.97; Si 1.34 -1.46 -1.84; N 1.47 0.74 2.17; Si -2.27 0.88 1.70; Si -1.40 2.57 -0.66; N -2.08 -1.18 -1.84; N 0.41 -0.52 -2.95; N -1.31 1.78 -2.21; Si 1.46 2.79 -0.07; Si 1.10 -2.83 0.97; Si 3.14 0.51 -0.79; N 0.09 -2.43 2.31; Si 2.78 -0.34 1.86; N 2.53 -1.91 1.15; Si 0.25 0.67 3.38; N -1.44 0.56 3.17; N -2.33 -2.51 0.85; N 3.02 -1.03 -1.57; N -0.07 3.58 -0.31"}, "cell 3": {"from_its_crystal_eV": 2.34, "charge_correction_in_that_eV": 0.13, "film's_bonds_changed": {"broken": {"Si–N": 1}, "made": {"Si–Si": 1}}, "neighbours_Å": "N 2.10, N 2.13, N 2.18, N 2.44", "guest's_Bader_charge_e": 0.7, "cell's_moment_μB": 2.0, "guest's_Hirshfeld_moment_μB": 1.89, "highest_filled_level": {"over_the_film's_valence_edge_eV": 1.79, "share_on_the_guest": 0.82}, "atoms_within_3.6_Å_of_the_guest_xyz": "N -0.34 0.24 -2.06; N -2.01 -0.69 -0.13; N 1.60 -0.91 1.17; N -0.57 0.34 2.35; Si 0.36 -1.12 2.24; Si -1.49 -2.22 -0.22; Si 0.07 -1.45 -2.50; N -0.44 -2.60 1.38; Si 0.83 1.31 -2.77; N 1.69 -1.71 -2.14; Si -3.18 0.47 -0.33; N -0.82 -2.70 -1.75; Si 0.38 1.82 2.86; N -2.90 1.47 1.12; Si -1.60 1.43 -2.69; Si -2.36 0.56 2.48; N 2.13 1.96 -1.99"}, "cell 4": {"from_its_crystal_eV": 1.45, "charge_correction_in_that_eV": 0.2, "film's_bonds_changed": {"broken": {"Si–N": 2}, "made": {"Si–N": 1}}, "neighbours_Å": "N 2.06, Si 2.22, N 2.23, N 2.33", "guest's_Bader_charge_e": 0.46, "cell's_moment_μB": 2.0, "guest's_Hirshfeld_moment_μB": 1.83, "highest_filled_level": {"over_the_film's_valence_edge_eV": 2.59, "share_on_the_guest": 0.74}, "atoms_within_3.6_Å_of_the_guest_xyz": "N -0.01 -1.00 1.80; Si -2.00 0.96 -0.01; N 1.71 1.42 0.22; N 1.00 -2.04 -0.52; N 0.25 1.52 -2.11; Si 0.28 -2.43 1.02; N -1.43 1.82 1.50; Si 0.95 2.57 -0.88; Si 1.15 0.23 -2.84; Si 0.84 -0.46 3.11; Si 0.25 -2.56 -1.99; Si 2.10 1.91 1.80; N -2.23 2.32 -1.12; N 2.75 0.22 -2.12; N 0.49 -1.37 -3.16; Si 3.08 1.44 -0.96; Si -1.35 2.06 -2.58; N 2.30 0.48 2.71"}}}, "0": {"mean_from_its_crystal_eV": {"r²SCAN": 1.3, "r²SCAN+rVV10": 1.22, "PBEsol": 1.69}, "mean_from_the_free_atom_eV": {"r²SCAN": -3.33, "r²SCAN+rVV10": -3.67, "PBEsol": -4.13, "HSE06": -2.47, "DD-PBE0": -2.52}, "r²SCAN_lowest_sites": {"cell 1": {"from_its_crystal_eV": 1.62, "film's_bonds_changed": {"broken": {"Si–N": 1}}, "neighbours_Å": "N 2.20, N 2.25, Si 2.37, N 2.44, N 2.45", "guest's_Bader_charge_e": 0.79, "cell's_moment_μB": 3.0, "guest's_Hirshfeld_moment_μB": 2.51, "highest_filled_level": {"over_the_film's_valence_edge_eV": 0.27, "share_on_the_guest": 0.26}, "lowest_empty_level": {"over_the_film's_valence_edge_eV": 1.82, "share_on_the_guest": 0.83}, "atoms_within_3.6_Å_of_the_guest_xyz": "N 0.23 1.89 1.10; N 1.24 1.32 -1.32; Si -2.24 0.73 -0.21; N 1.86 -1.57 0.15; N 0.51 -0.49 2.35; Si 1.00 -2.02 1.66; Si 1.30 1.05 2.25; Si 0.98 2.73 -0.26; N -1.81 1.83 -1.46; N -0.50 -2.71 1.20; Si -1.34 2.21 1.98; Si 0.89 0.93 -3.05; N 2.85 0.56 1.71; N -0.71 0.38 -3.38; N -1.95 -2.54 -1.38; Si 3.37 -0.75 0.61; N -2.72 2.02 0.99; Si -0.81 -3.42 -0.35"}, "cell 2": {"from_its_crystal_eV": 1.27, "film's_bonds_changed": {"broken": {"Si–N": 2}}, "neighbours_Å": "N 1.81, N 2.05, N 2.14, Si 2.17, Si 2.23", "guest's_Bader_charge_e": 0.0, "cell's_moment_μB": 1.0, "guest's_Hirshfeld_moment_μB": 0.98, "highest_filled_level": {"over_the_film's_valence_edge_eV": 0.29, "share_on_the_guest": 0.65}, "lowest_empty_level": {"over_the_film's_valence_edge_eV": 1.84, "share_on_the_guest": 0.69}, "atoms_within_3.6_Å_of_the_guest_xyz": "N -1.33 1.16 0.42; N 1.64 1.10 -0.55; N 0.37 -2.06 -0.45; Si -1.36 -1.66 -0.32; Si -0.88 0.07 -2.05; N 1.48 0.67 2.16; Si 1.38 -1.56 -1.87; Si -1.42 2.48 -0.68; Si -2.30 0.81 1.74; N -2.05 -1.23 -1.86; N 0.45 -0.59 -2.95; Si 1.48 2.71 -0.07; N -1.30 1.71 -2.23; Si 1.12 -2.90 0.97; Si 3.16 0.43 -0.79; N 0.11 -2.47 2.30; Si 2.79 -0.41 1.86; N 2.55 -1.98 1.13; Si 0.27 0.60 3.39; N -0.08 3.47 -0.28; N -1.42 0.49 3.17; N -2.30 -2.53 0.84"}, "cell 3": {"from_its_crystal_eV": 1.75, "film's_bonds_changed": {"broken": {"Si–N": 1}}, "neighbours_Å": "N 1.88, N 1.88, Si 2.18, N 2.30", "guest's_Bader_charge_e": 0.32, "cell's_moment_μB": 1.0, "guest's_Hirshfeld_moment_μB": 1.07, "highest_filled_level": {"over_the_film's_valence_edge_eV": 1.19, "share_on_the_guest": 0.71}, "lowest_empty_level": {"over_the_film's_valence_edge_eV": 2.84, "share_on_the_guest": 0.76}, "atoms_within_3.6_Å_of_the_guest_xyz": "N 0.46 1.63 0.83; N -0.25 -1.82 -0.40; Si -1.65 0.66 1.27; N 1.61 0.83 -1.41; Si 0.67 2.21 -0.77; Si -1.57 -1.97 0.61; Si 1.77 0.99 1.73; N -2.73 -0.73 0.91; N 1.04 -0.18 2.77; Si 1.02 -2.90 -0.05; N 3.01 0.19 0.83; N 1.95 -2.33 1.35; N -0.83 -2.34 2.21; Si 0.79 -1.87 2.63; N -2.53 2.08 0.76; N -0.77 2.96 -1.45; Si 3.27 0.63 -0.84; Si 1.78 0.42 -3.08; N -1.58 1.00 3.05"}, "cell 4": {"from_its_crystal_eV": 0.55, "film's_bonds_changed": {"broken": {"Si–N": 2}, "made": {"Si–N": 1}}, "neighbours_Å": "N 1.94, N 2.14, Si 2.31, N 2.38", "guest's_Bader_charge_e": 0.79, "cell's_moment_μB": 3.0, "guest's_Hirshfeld_moment_μB": 2.39, "highest_filled_level": {"over_the_film's_valence_edge_eV": 1.12, "share_on_the_guest": 0.29}, "lowest_empty_level": {"over_the_film's_valence_edge_eV": 2.53, "share_on_the_guest": 0.63}, "atoms_within_3.6_Å_of_the_guest_xyz": "N -0.04 -1.06 1.63; N 1.63 1.38 0.07; Si -2.08 1.01 -0.11; N 0.95 -2.08 -0.66; N 0.18 1.42 -2.21; Si 0.26 -2.52 0.88; N -1.47 1.78 1.37; Si 0.90 2.53 -1.03; Si 0.79 -0.51 2.97; Si 1.12 0.18 -3.00; Si 2.05 1.87 1.67; Si 0.22 -2.62 -2.15; N 2.25 0.42 2.56; N -2.27 2.28 -1.27; Si 3.03 1.39 -1.11; N 2.70 0.16 -2.26; Si -1.85 0.98 2.86; Si -0.50 3.27 1.39"}}}, "+1": {"mean_from_its_crystal_eV": {"r²SCAN": 1.38, "r²SCAN+rVV10": 1.29, "PBEsol": 1.87}, "mean_from_the_free_atom_eV": {"r²SCAN": -3.25, "r²SCAN+rVV10": -3.6, "PBEsol": -3.95, "HSE06": -2.72, "DD-PBE0": -2.76}, "r²SCAN_lowest_sites": {"cell 1": {"from_its_crystal_eV": 1.95, "charge_correction_in_that_eV": 0.23, "film's_bonds_changed": "none", "neighbours_Å": "N 2.02, N 2.14, N 2.20, N 2.33", "guest's_Bader_charge_e": 0.74, "cell's_moment_μB": 2.0, "guest's_Hirshfeld_moment_μB": 1.88, "highest_filled_level": {"over_the_film's_valence_edge_eV": 0.84, "share_on_the_guest": 0.82}, "atoms_within_3.6_Å_of_the_guest_xyz": "N 0.24 0.53 1.94; N 1.37 -0.06 -1.65; N -0.86 -1.62 -1.21; N -1.41 1.19 -1.42; Si 0.82 -1.66 -1.96; Si -2.18 -0.42 -1.67; Si 1.82 1.45 1.72; Si 0.55 -0.94 2.87; Si -2.61 1.66 -0.24; N -1.91 2.12 1.28; N 2.62 1.71 0.19; N 1.23 -2.22 1.86; Si -1.25 1.27 2.60; Si 2.97 0.47 -0.96; N -1.00 -1.72 2.83; N -3.43 0.11 -0.48; Si -1.24 -3.28 -0.78"}, "cell 2": {"from_its_crystal_eV": 1.23, "charge_correction_in_that_eV": 0.06, "film's_bonds_changed": {"broken": {"Si–N": 3}, "made": {"Si–N": 3}}, "neighbours_Å": "N 1.99, N 2.04, N 2.10, N 2.29, Si 2.47", "guest's_Bader_charge_e": 0.77, "cell's_moment_μB": 2.0, "guest's_Hirshfeld_moment_μB": 1.9, "highest_filled_level": {"over_the_film's_valence_edge_eV": 1.32, "share_on_the_guest": 0.81}, "atoms_within_3.6_Å_of_the_guest_xyz": "N -0.48 0.03 -1.94; N -0.79 -1.28 1.39; N 2.07 -0.36 0.09; N 0.40 2.10 0.80; Si 1.96 1.30 0.74; Si 0.51 1.24 -2.39; Si -0.71 1.92 2.15; Si -1.91 -0.75 -2.27; N -1.92 -2.20 -1.26; Si -2.17 -0.72 2.26; N -2.11 0.97 2.27; Si 2.97 -0.29 -1.43; Si -0.90 -3.02 1.07; Si 2.66 -1.61 1.35; N 0.37 2.87 -1.80; N 2.14 0.64 -2.59; N 1.66 -1.32 2.70; N 0.28 -3.45 -0.14; Si -0.04 -1.73 3.03; N -2.86 2.02 -0.11; Si 0.20 3.57 -0.26; Si -0.50 -3.16 -1.64"}, "cell 3": {"from_its_crystal_eV": 1.48, "charge_correction_in_that_eV": 0.24, "film's_bonds_changed": "none", "neighbours_Å": "N 2.01, N 2.13, N 2.27", "guest's_Bader_charge_e": 0.72, "cell's_moment_μB": 2.0, "guest's_Hirshfeld_moment_μB": 1.9, "highest_filled_level": {"over_the_film's_valence_edge_eV": 0.7, "share_on_the_guest": 0.81}, "atoms_within_3.6_Å_of_the_guest_xyz": "N 1.27 -0.66 1.40; N -0.75 0.39 -1.95; N -2.23 -0.44 0.08; Si 0.01 -0.86 2.46; N 1.34 -1.41 -1.85; Si -1.80 -2.01 -0.01; Si -0.26 -1.28 -2.36; Si 0.44 1.58 -2.38; N -0.91 0.59 2.69; N -0.77 -2.38 1.59; N -1.16 -2.46 -1.56; N 1.80 2.25 -1.73; Si -3.42 0.69 -0.09; Si 2.55 -1.74 1.76; Si -2.03 1.32 -2.66"}, "cell 4": {"from_its_crystal_eV": 0.86, "charge_correction_in_that_eV": 0.23, "film's_bonds_changed": {"broken": {"Si–N": 2}, "made": {"Si–N": 1}}, "neighbours_Å": "N 1.91, N 2.15, N 2.19, Si 2.36, N 2.53", "guest's_Bader_charge_e": 0.77, "cell's_moment_μB": 2.0, "guest's_Hirshfeld_moment_μB": 1.94, "lowest_empty_level": {"over_the_film's_valence_edge_eV": 1.53, "share_on_the_guest": 0.62}, "atoms_within_3.6_Å_of_the_guest_xyz": "N 0.01 -1.10 1.56; N 1.73 1.26 0.14; N 0.12 1.04 -1.92; Si -2.13 1.02 0.03; N 1.01 -2.22 -0.66; N -1.39 1.65 1.44; Si 0.94 2.37 -0.96; Si 0.32 -2.62 0.88; Si 1.16 -0.02 -2.92; Si 0.85 -0.62 2.97; Si 2.14 1.75 1.72; N -2.23 2.16 -1.21; Si -1.34 1.81 -2.65; N 2.32 0.29 2.59; Si 3.08 1.24 -1.09; Si -0.41 3.16 1.45; N 2.75 -0.01 -2.20; N -0.10 3.51 -0.22; Si 0.29 -2.80 -2.13; Si -1.78 0.84 2.94"}}}, "+2": {"mean_from_its_crystal_eV": {"r²SCAN": 2.21, "r²SCAN+rVV10": 2.1, "PBEsol": 2.71}, "mean_from_the_free_atom_eV": {"r²SCAN": -2.41, "r²SCAN+rVV10": -2.79, "PBEsol": -3.11, "HSE06": -2.35, "DD-PBE0": -2.37}, "r²SCAN_lowest_sites": {"cell 1": {"charge_correction_in_that_eV": 0.88, "film's_bonds_changed": "none", "neighbours_Å": "N 2.05, N 2.06, N 2.10, N 2.18", "guest's_Bader_charge_e": 1.19, "cell's_moment_μB": 3.0, "guest's_Hirshfeld_moment_μB": 2.57, "lowest_empty_level": {"over_the_film's_valence_edge_eV": 0.19, "share_on_the_guest": 0.8}, "atoms_within_3.6_Å_of_the_guest_xyz": "N 1.42 -0.25 -1.46; N 0.31 0.38 2.00; N -1.33 1.03 -1.25; N -0.79 -1.75 -1.03; Si -2.15 -0.59 -1.56; Si 0.89 -1.87 -1.85; Si 1.90 1.32 1.88; Si -2.59 1.51 -0.11; N -1.85 1.95 1.40; N 2.63 1.54 0.32; Si 3.06 0.30 -0.82; Si -1.19 1.11 2.74; Si 0.62 -1.09 2.98; N 1.29 -2.38 1.97; N -3.38 -0.05 -0.36; Si -0.80 2.34 -2.38; Si 1.73 0.76 -2.96; N -0.93 -1.86 2.93"}, "cell 2": {"from_its_crystal_eV": 1.59, "charge_correction_in_that_eV": 0.49, "film's_bonds_changed": {"broken": {"Si–N": 3}, "made": {"Si–N": 3}}, "neighbours_Å": "N 1.92, N 1.93, N 2.05", "guest's_Bader_charge_e": 1.16, "cell's_moment_μB": 3.0, "guest's_Hirshfeld_moment_μB": 2.53, "highest_filled_level": {"over_the_film's_valence_edge_eV": -0.54, "share_on_the_guest": 0.66}, "lowest_empty_level": {"over_the_film's_valence_edge_eV": 1.33, "share_on_the_guest": 0.78}, "atoms_within_3.6_Å_of_the_guest_xyz": "N -0.46 0.54 -1.78; N -0.80 -0.82 1.55; N 2.02 0.18 0.24; N 0.42 2.55 0.94; N -1.89 -1.67 -1.09; Si -1.91 -0.25 -2.14; Si 2.01 1.85 0.92; N 0.29 -2.93 0.03; Si 0.50 1.77 -2.32; Si -0.91 -2.57 1.26; Si -0.50 -2.67 -1.49; Si 2.98 0.23 -1.28; Si -2.17 -0.22 2.43; Si 2.67 -1.12 1.53; N 1.66 -0.80 2.86; Si -0.68 2.43 2.30; N 2.13 1.15 -2.44; Si -0.03 -1.24 3.21; N -2.07 1.46 2.39"}, "cell 3": {"from_its_crystal_eV": 2.39, "charge_correction_in_that_eV": 0.76, "film's_bonds_changed": {"broken": {"Si–N": 1}, "made": {"Si–N": 1}}, "neighbours_Å": "N 1.94, N 2.04, N 2.21, N 2.27, N 2.38, N 2.49", "guest's_Bader_charge_e": 1.18, "cell's_moment_μB": 3.0, "guest's_Hirshfeld_moment_μB": 2.5, "highest_filled_level": {"over_the_film's_valence_edge_eV": -1.02, "share_on_the_guest": 0.35}, "lowest_empty_level": {"over_the_film's_valence_edge_eV": 0.96, "share_on_the_guest": 0.81}, "atoms_within_3.6_Å_of_the_guest_xyz": "N 0.36 1.78 -0.68; N -1.61 -1.12 -0.57; N 1.40 -1.71 0.16; N -1.65 0.95 1.23; N 1.75 0.84 1.36; N 0.33 -0.75 -2.35; Si 0.92 2.33 0.80; Si -2.57 -0.35 0.63; Si 2.63 -0.39 0.43; Si 1.05 -2.14 -1.57; Si -1.45 -0.92 -2.42; Si -1.62 -2.83 -0.39; Si -1.92 2.59 0.72; Si -0.37 2.91 -1.74; N -0.49 2.91 1.87; N 3.37 0.09 -1.04; Si -1.30 1.48 2.95; N -2.49 0.44 -2.51"}, "cell 4": {"from_its_crystal_eV": 1.66, "charge_correction_in_that_eV": 0.86, "film's_bonds_changed": "none", "neighbours_Å": "N 1.93, N 2.10, N 2.21, N 2.23", "guest's_Bader_charge_e": 1.15, "cell's_moment_μB": 3.0, "guest's_Hirshfeld_moment_μB": 2.55, "lowest_empty_level": {"over_the_film's_valence_edge_eV": 0.98, "share_on_the_guest": 0.82}, "atoms_within_3.6_Å_of_the_guest_xyz": "N 1.13 1.06 1.16; N -1.95 0.11 -0.78; N 0.04 -2.03 0.87; N 1.44 0.89 -1.44; Si 1.98 1.81 -0.05; N 1.04 -1.75 -2.03; Si 0.68 -2.82 -0.63; Si 0.75 0.97 2.79; Si 2.26 -0.50 -2.02; Si -2.24 -1.57 -1.57; N 0.24 -0.58 3.11; Si 1.02 -1.90 2.37; Si -3.03 0.93 0.49; Si -1.99 1.39 -2.11; Si -1.60 -2.53 1.58; N -1.25 -2.97 -1.24; N -2.65 0.54 2.16; Si 1.10 2.44 -2.20; N -0.59 2.29 -2.57"}}}, "+3": {"mean_from_its_crystal_eV": {"r²SCAN": 4.63, "r²SCAN+rVV10": 4.5, "PBEsol": 4.64}, "mean_from_the_free_atom_eV": {"r²SCAN": 0.01, "r²SCAN+rVV10": -0.39, "PBEsol": -1.18, "HSE06": 0.35, "DD-PBE0": 0.32}, "r²SCAN_lowest_sites": {"cell 1": {"from_its_crystal_eV": 5.73, "charge_correction_in_that_eV": 1.73, "film's_bonds_changed": "none", "neighbours_Å": "N 2.05, N 2.06, N 2.15, N 2.17", "guest's_Bader_charge_e": 1.2, "cell's_moment_μB": 2.0, "guest's_Hirshfeld_moment_μB": 2.57, "atoms_within_3.6_Å_of_the_guest_xyz": "N 1.43 -0.26 -1.45; N 0.32 0.36 2.00; N -1.36 1.04 -1.30; N -0.79 -1.75 -1.01; Si -2.15 -0.61 -1.55; Si 0.90 -1.89 -1.83; Si 1.91 1.30 1.89; Si -2.59 1.50 -0.11; N -1.84 1.92 1.39; N 2.64 1.53 0.32; Si -1.17 1.10 2.73; Si 3.07 0.28 -0.80; Si 0.63 -1.11 2.99; N 1.30 -2.39 1.98; N -3.37 -0.06 -0.35; Si -0.76 2.36 -2.37; Si 1.74 0.75 -2.95"}, "cell 2": {"from_its_crystal_eV": 4.07, "charge_correction_in_that_eV": 1.27, "film's_bonds_changed": {"broken": {"Si–N": 3}, "made": {"Si–N": 3}}, "neighbours_Å": "N 1.85, N 1.87, N 2.14, N 2.18", "guest's_Bader_charge_e": 1.25, "cell's_moment_μB": 2.0, "guest's_Hirshfeld_moment_μB": 1.88, "lowest_empty_level": {"over_the_film's_valence_edge_eV": -0.61, "share_on_the_guest": 0.38}, "atoms_within_3.6_Å_of_the_guest_xyz": "N -0.27 0.88 -1.61; N -0.61 -0.59 1.67; N 2.07 0.42 0.35; N -1.56 -1.22 -0.90; Si -1.72 0.11 -2.05; N 0.47 -2.67 0.17; Si -0.26 -2.37 -1.36; Si -0.72 -2.35 1.42; Si 0.71 2.10 -2.17; N 0.59 2.88 1.09; Si 2.14 2.12 1.05; Si -2.00 0.05 2.54; Si 3.13 0.50 -1.15; Si 2.82 -0.86 1.66; N 0.89 -2.11 -2.64; Si 0.16 -0.97 3.36; N -1.88 1.73 2.48; N 1.83 -0.52 3.01; N 2.31 1.43 -2.30"}, "cell 3": {"from_its_crystal_eV": 5.01, "charge_correction_in_that_eV": 1.74, "film's_bonds_changed": {"broken": {"Si–N": 2}, "made": {"Si–N": 2}}, "neighbours_Å": "N 1.83, N 1.89, N 2.12, N 2.14, N 2.55", "guest's_Bader_charge_e": 1.27, "cell's_moment_μB": 2.0, "guest's_Hirshfeld_moment_μB": 1.82, "lowest_empty_level": {"over_the_film's_valence_edge_eV": -0.67, "share_on_the_guest": 0.4}, "atoms_within_3.6_Å_of_the_guest_xyz": "N 0.63 1.68 -0.33; N -1.39 -1.27 -0.18; N 0.55 -0.83 -1.87; N -1.31 0.78 1.50; N 1.64 -1.87 0.56; Si -2.34 -0.52 1.02; Si 1.17 2.17 1.21; N 1.99 0.71 1.76; Si 1.28 -2.29 -1.15; Si -1.22 -1.03 -2.40; Si 2.83 -0.53 0.83; N -2.27 0.30 -2.16; Si -0.13 2.82 -1.39; Si -1.67 2.44 1.09; Si -1.36 -2.96 -0.02; N -1.63 3.10 -0.51; N -0.26 2.75 2.26"}, "cell 4": {"from_its_crystal_eV": 3.73, "charge_correction_in_that_eV": 1.71, "film's_bonds_changed": {"broken": {"Si–N": 2}, "made": {"Si–N": 1}}, "neighbours_Å": "N 1.88, N 1.92, N 1.96, N 2.05", "guest's_Bader_charge_e": 1.25, "cell's_moment_μB": 2.0, "guest's_Hirshfeld_moment_μB": 1.79, "lowest_empty_level": {"over_the_film's_valence_edge_eV": -0.51, "share_on_the_guest": 0.41}, "atoms_within_3.6_Å_of_the_guest_xyz": "N 1.01 -1.36 0.81; N -1.35 -0.23 1.34; N 0.58 0.16 -1.87; N 0.45 1.99 -0.14; N -1.05 -2.30 -0.59; Si -2.22 -1.46 0.44; Si 1.41 1.62 -1.64; Si 0.64 -2.62 -0.25; Si -1.19 2.51 -0.58; N -2.13 1.35 -1.39; Si 1.62 -0.97 2.29; Si -1.22 0.15 3.02; Si 1.50 -1.01 -2.72; N 1.44 -2.46 -1.77; N 0.54 0.11 3.39; Si 1.14 3.07 1.16; Si -1.83 0.59 -2.92; N -1.97 2.89 0.85"}}}}, "doubts": ["Some of these results are doubtful; see the notes after them."], "notes_on_the_results": {"doubts": ["At charge −1 in cell 1, the guest binds to or undoes a flaw of the cell's own (N with 4 bonds), which may hold some of the charge, and may be rarer in a real film.", "At charge −1 in cell 2, the guest binds to or undoes a flaw of the cell's own (N with 2 bonds, N with 4 bonds), which may hold some of the charge, and may be rarer in a real film.", "At charge −1 in cell 3, the guest binds to or undoes a flaw of the cell's own (N with 2 bonds, N with 4 bonds), which may hold some of the charge, and may be rarer in a real film.", "At charge −1 in cell 4, the guest binds to or undoes a flaw of the cell's own (N with 2 bonds, N with 4 bonds), which may hold some of the charge, and may be rarer in a real film.", "At charge −1, the cells' sites rank quite differently in PBEsol, HSE06 and DD-PBE0 than in r²SCAN, so the mean there is probably too high, and its levels unsure.", "At charge 0 in cell 1, the guest binds to or undoes a flaw of the cell's own (N with 4 bonds), which may hold some of the charge, and may be rarer in a real film.", "At charge 0 in cell 2, the guest binds to or undoes a flaw of the cell's own (N with 2 bonds, N with 4 bonds), which may hold some of the charge, and may be rarer in a real film.", "At charge 0 in cell 3, the guest binds to or undoes a flaw of the cell's own (N with 2 bonds), which may hold some of the charge, and may be rarer in a real film.", "At charge 0 in cell 4, the guest binds to or undoes a flaw of the cell's own (N with 2 bonds, N with 4 bonds), which may hold some of the charge, and may be rarer in a real film.", "At charge 0, the cells' sites rank quite differently in PBEsol than in r²SCAN, so the mean there is probably too high, and its levels unsure.", "At charge +1 in cell 2, the guest binds to or undoes a flaw of the cell's own (N with 2 bonds, N with 4 bonds), which may hold some of the charge, and may be rarer in a real film.", "At charge +1 in cell 3, the guest binds to or undoes a flaw of the cell's own (N with 2 bonds), which may hold some of the charge, and may be rarer in a real film.", "At charge +1 in cell 4, the guest binds to or undoes a flaw of the cell's own (N with 2 bonds, N with 4 bonds), which may hold some of the charge, and may be rarer in a real film.", "At charge +2 in cell 1, the guest binds to or undoes a flaw of the cell's own (N with 4 bonds, Si with 5 bonds), which may hold some of the charge, and may be rarer in a real film.", "At charge +2 in cell 2, the guest binds to or undoes a flaw of the cell's own (N with 2 bonds, N with 4 bonds), which may hold some of the charge, and may be rarer in a real film.", "At charge +2 in cell 3, the guest binds to or undoes a flaw of the cell's own (N with 2 bonds), which may hold some of the charge, and may be rarer in a real film.", "At charge +2 in cell 4, the guest binds to or undoes a flaw of the cell's own (N with 2 bonds), which may hold some of the charge, and may be rarer in a real film.", "At charge +3 in cell 1, in r²SCAN, r²SCAN+rVV10, PBEsol, HSE06 and DD-PBE0, a hole lies in the film, or in a new bond between its anions.", "At charge +3 in cell 1, the guest binds to or undoes a flaw of the cell's own (N with 4 bonds, Si with 5 bonds), which may hold some of the charge, and may be rarer in a real film.", "At charge +3 in cell 2, the program questions the state or energy in HSE06 and DD-PBE0 (changed_orbitals).", "At charge +3 in cell 2, the guest binds to or undoes a flaw of the cell's own (N with 2 bonds, N with 4 bonds), which may hold some of the charge, and may be rarer in a real film.", "At charge +3 in cell 2, the charge may only just stay at the guest, as it didn't in the search's first look, which can have been at another site.", "At charge +3 in cell 3, the program questions the state or energy in r²SCAN, r²SCAN+rVV10, PBEsol, HSE06 and DD-PBE0 (changed_orbitals).", "At charge +3 in cell 3, the guest binds to or undoes a flaw of the cell's own (N with 2 bonds), which may hold some of the charge, and may be rarer in a real film.", "At charge +3 in cell 4, the guest binds to or undoes a flaw of the cell's own (N with 2 bonds, Si with 5 bonds), which may hold some of the charge, and may be rarer in a real film.", "At charge +3, the cells' sites rank quite differently in PBEsol than in r²SCAN, so the mean there is probably too high, and its levels unsure."]}, "run_times": ["the guest's starting places, by geometry alone, 4 runs: 8 to 11 s each on 4 vCPUs (AMD EPYC).", "relaxations with a learned potential, and not DFT, 40 runs (113 atoms): 4 to 32 s each on one shared H100.", "relaxations at each charge, in r²SCAN at the searches' cutoff, in our DFT code, 4 runs (113 atoms): 231 to 304 s each on one H200.", "single points in r²SCAN, then r²SCAN+rVV10, then PBEsol, with the search for lower states, in our DFT code, 24 runs (112 to 113 atoms): 47 to 447 s each on 8 vCPUs (AMD EPYC, AMD EPYC 9755, Intel Xeon).", "single points in HSE06, then DD-PBE0, with the search for lower states, in our DFT code, 19 runs (112 to 113 atoms): 13 to 42 s each on one H200.", "relaxations of the film with the guest taken out, in r²SCAN at the searches' cutoff, in our DFT code, 7 runs (112 atoms): 72 to 513 s each on 4 vCPUs (AMD EPYC, AMD EPYC 9755, Intel Xeon).", "relaxations at each charge, in r²SCAN at the searches' cutoff, in our DFT code, 5 runs (113 atoms): 150 to 1,494 s each on 4 vCPUs (AMD EPYC 9755, AMD EPYC 9845).", "single points in r²SCAN, with the search for lower states, in our DFT code, 6 runs (112 atoms): 42 to 184 s each on 8 vCPUs (AMD EPYC, AMD EPYC 9755).", "single points in HSE06, then DD-PBE0, with the search for lower states, in our DFT code, 5 runs (113 atoms): 27 to 48 s each on one H100.", "the free atom in r²SCAN, in our DFT code (1 atoms): 367 s on 8 vCPUs (AMD EPYC).", "the free atom in r²SCAN+rVV10, in our DFT code (1 atoms): 169 s on 8 vCPUs (AMD EPYC).", "the free atom in PBEsol, in our DFT code (1 atoms): 37 s on 8 vCPUs (AMD EPYC).", "the free atom in HSE06, in our DFT code (1 atoms): 197 s on 8 vCPUs (AMD EPYC).", "the free atom in DD-PBE0, in our DFT code (1 atoms): 195 s on 8 vCPUs (AMD EPYC).", "the guest's own crystal, relaxed in r²SCAN, in our DFT code (2 atoms): 24 s on 8 vCPUs (AMD EPYC).", "the guest's own crystal, relaxed in r²SCAN+rVV10, in our DFT code (2 atoms): 17 s on 8 vCPUs (AMD EPYC).", "the guest's own crystal, relaxed in PBEsol, in our DFT code (2 atoms): 10 s on 8 vCPUs (AMD EPYC)."]}